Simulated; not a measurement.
{"property": "hyperfine couplings of a paramagnetic defect, as ESR and ENDOR would see them", "host": "β-Si₃N₄", "formula": "Si3N4", "defect": "Hf on a site of Si next to P on a site of Si", "symbol": "Hf_Si–P_Si", "charge": 0, "spin_S": "1/2", "method": "Every coupling is calculated by DFT, and not measured, in the plane-wave PAW program VASP 6.6.1 (a patched build), with the tensors as in Szász, Hornos, Marsman and Gali (Phys. Rev. B 88, 075202). Each is under its method's name: the screened hybrid HSE06; DD-PBE0, an unscreened hybrid with a share of 1/ε∞ = 0.248 of exact exchange (with ε∞ from r²SCAN in our DFT code); the meta-GGA r²SCAN; or the GGA PBEsol. With less exact exchange a trapped carrier tends to spread further. The cell has 168 sites, on r²SCAN's lattice from our DFT code, with the Γ point alone, a cutoff of 400 eV and the PAW files Hf_sv, N, P_GW and Si_GW. The starting structure and the spin came from an earlier search over sites, shapes and spins, in r²SCAN and HSE06 in our DFT code. HSE06 relaxed it at that spin, aiming at forces under 0.05 eV/Å. Each method was then made self-consistent at that one structure and spin, from HSE06's orbitals. The contact term includes VASP's perturbative term for the core's polarisation at N, which VASP finds with a GGA's potential in every method. It leaves out the frozen core's polarisation at Hf, P and Si. No quadrupole coupling is given for Hf, as the field gradient there depends too much on the PAW file or on spin–orbit coupling. The calculation is scalar-relativistic, with no spin–orbit coupling, and so has no g shift and no orbital term. It has no vibrations either. Nuclear spins, moments and abundances are from EasySpin's table, after Stone (IAEA INDC(NDS)-0658 and 0650).", "lab_check": "Couplings of a host's own d metal, or of a guest like it, with spin in its d shell are hardly checked, and may be as poor as those of other transition metals. For transition-metal guests' own nuclei, the method missed its check against 28 measured couplings: HSE06's median error in a coupling's size was 39%, with 8 within 30%. DD-PBE0's was 39%, r²SCAN's 51% and PBEsol's 48%. Even the 16 d³ and d⁵ ions of V to Fe, which have little orbital moment, were all too small in size in HSE06, by 30 to 57%. The 5 d⁷ and d⁸ ions of Co, Ni and Cu, whose orbital term is left out, were all too large, by 15 to 216%. For nuclei other than transition-metal guests' own, the method passed its check against 73 measured couplings of 45 centres: HSE06's median error in a coupling's size was 7%, with 65 within 30%. DD-PBE0's was 7%, r²SCAN's 10% and PBEsol's 19%. HSE06's median error in 16 measured quadrupole couplings' sizes was 8%, and 58 of 71 centres had the point group of their source's model. Signs weren't checked, and many of the measured values were read from abstracts or from others' tables. Another 8 measured centres have no finished calculation.", "known_error": "In tests in HSE06 on a few centres, the largest coupling of the atom with the most spin changed by up to 7% in a cell twice as large (5 centres, in SiC, AlN, Si₃N₄ and HfO₂), by up to 3% with a higher cutoff and finer grids (9 centres), and by under 1% when relaxed further (10). In the first two of those tests, weaker couplings changed by up to 11% and 6%. All of those were at the Γ point. For five more centres in smaller cells of InGaZnO₄, In₂O₃ and ZnO, three of them at a mean-value point, the higher cutoff and finer grids changed none by over 4%. In narrower gaps the spin reaches further, and the errors are larger: for Se⁺ in Si, in PBEsol, 512 sites on a mesh changed the nearest Si's coupling by about 20%, and a weaker one by over a factor of two. Each PAW file was tested on a few small radicals or free ions, against all-electron X2C in PySCF in the same functional, with the coupling's operator by our own code. Each isotope below has VASP's error in a for the worst test with s-like spin, and for the worst with pure p or d spin, whose a comes from polarisation alone, where there was such a test. Those errors are percentages of the all-electron HSE06 value, and a positive one lies on the side away from zero. With p or d spin, much of r²SCAN's and PBEsol's difference from HSE06 in a is this error in the core's treatment, so b and the atoms' spins compare the functionals more fairly. The field gradients weren't tested in that way. Quadrupole couplings of B, Zn, Ga, Ge and In may be somewhat off. Searching 61 defects again, with three times the random moves, found a lower state at 7 of their 183 stable charges (4%).", "definitions": "Couplings are for H = S·A·I, with the state's whole spin S, and include the sign of the isotope's magnetic moment. The isotropic part a is the contact term. The axial part b is half of the dipolar principal value of largest size, so an axial tensor has a + 2b along its axis and a − b across it. At g = 2, 28.0 MHz splits a line by 1 mT. Vzz is the electric field gradient's principal value of largest size, and η is |Vxx − Vyy|/|Vzz|. In the methods other than HSE06, b and Vzz are from the principal values whose axes lie nearest to HSE06's. An atom's spin is the net spin, in electrons, of all the space that is nearer to it than to any other atom, so a vacancy's is shared among its neighbours. The parts by angular momentum are those within its PAW sphere, which misses much of a diffuse orbital and can take in some of a neighbour's. Places are in Å from the defect's middle. They and the axes are in the Cartesian frame of the primitive cell below. A small v is a vacancy.", "notes": ["In the search this charge was never the lowest, at any Fermi level in the gap, so it would be seen only out of equilibrium, as after light or irradiation.", "Spin lies in the d shell of Hf. Except in high-spin d⁵ and octahedral d³, the missing orbital term can change its couplings by up to a factor of three, or even their sign."], "structure_in_HSE06": {"in_words": "One Hf lies 0.30 Å from a 4-fold site of Si, with 5 N at 1.99 to 2.71 Å. One P lies on a 4-fold site of Si, with 4 N at 1.57 to 1.67 Å. Those two atoms are 3.07 Å apart.", "atoms_as_element_x_y_z_spin": ["Hf 0.11 0.12 -1.53 0.38", "P -0.11 -0.12 1.53 0.02", "N -0.11 0.91 0.34 0.05", "N -0.14 0.79 2.90 0.00", "N -1.43 -1.12 1.44 0.00", "N 1.24 -1.11 1.43 0.00", "N -0.10 0.98 -3.30 0.03", "N 1.51 -1.31 -1.51 0.02", "N -1.55 -1.12 -1.52 0.02"]}, "spin_on_all_atoms_by_element": {"HSE06": {"Hf": 0.38, "N": 0.3, "P": 0.02, "Si": 0.3}, "DD-PBE0": {"Hf": 0.37, "N": 0.3, "P": 0.02, "Si": 0.3}, "r²SCAN": {"Hf": 0.36, "N": 0.31, "P": 0.03, "Si": 0.3}, "PBEsol": {"Hf": 0.34, "N": 0.32, "P": 0.03, "Si": 0.32}}, "isotopes": {"³¹P": {"I": "1/2", "γ/2π_MHz/T": 17.251, "natural_abundance_percent": 100.0, "tests_on_radicals": {"with s-like spin": {"all_electron_a_in_HSE06_MHz": 1159, "VASP's_error_percent": {"HSE06": 2, "r²SCAN": -4, "PBEsol": 3}}, "with pure p spin": {"all_electron_a_in_HSE06_MHz": 131, "VASP's_error_percent": {"HSE06": 14, "r²SCAN": -21, "PBEsol": 31}}, "VASP's_error_in_b_in_HSE06_percent": -1}}, "¹⁷⁷Hf": {"I": "7/2", "γ/2π_MHz/T": 1.728, "Q_barn": 3.37, "natural_abundance_percent": 18.6, "tests_on_radicals": {"with pure d spin": "none", "with s-like spin": {"all_electron_a_in_HSE06_MHz": 511, "VASP's_error_percent": {"HSE06": 10, "r²SCAN": 10, "PBEsol": 12}}, "VASP's_error_in_b_in_HSE06_percent": -7}}, "²⁹Si": {"I": "1/2", "γ/2π_MHz/T": -8.465, "natural_abundance_percent": 4.6832, "tests_on_radicals": {"with s-like spin": {"all_electron_a_in_HSE06_MHz": -416, "VASP's_error_percent": {"HSE06": 1, "r²SCAN": -5, "PBEsol": 2}}, "with pure p spin": {"all_electron_a_in_HSE06_MHz": -145, "VASP's_error_percent": {"HSE06": 3, "r²SCAN": -15, "PBEsol": 8}}, "VASP's_error_in_b_in_HSE06_percent": -1}}, "¹⁴N": {"I": "1", "γ/2π_MHz/T": 3.078, "Q_barn": 0.02044, "natural_abundance_percent": 99.632, "tests_on_radicals": {"with s-like spin": {"all_electron_a_in_HSE06_MHz": 127, "VASP's_error_percent": {"HSE06": 2, "r²SCAN": 13, "PBEsol": 5}}, "with pure p spin": {"all_electron_a_in_HSE06_MHz": 26.2, "VASP's_error_percent": {"HSE06": 6, "r²SCAN": 67, "PBEsol": 22}}, "VASP's_error_in_b_in_HSE06_percent": 3}}}, "about_the_shells": "No symmetry was imposed on the runs. The approximate point group has those of the crystal's operations that keep the nearby atoms within 0.07 Å (0.2 Å in a flexible network, if its bonds match), and the main spins and their couplings within 15%, in HSE06 or on a mesh if one was run. Spins and tensors are averaged over it, since the supercell and its k-point often have less symmetry than the defect. Where they split like nuclei by more than that, the group found is too low. A shell is the nuclei of one element that lie about as far from the defect's middle and whose principal values match within about 5% of the largest, by symmetry or by chance. Its values are their mean, and its place, neighbours and axis are those of one of them. Only the defect's own atoms, those with the most spin and the most strongly coupled are given, and none that lies nearly as close to the defect's image in the next cell. The values are for one frozen structure, whose spin can be gathered on fewer atoms than ESR finds. A real centre that hops or tunnels between like distortions shows their average, and one on another of the host's sites may differ.", "approximate_point_group": "C1", "shells": [{"nucleus": "³¹P", "count": 1, "role": "the defect's own", "place_Å": "-0.11 -0.12 1.53", "from_the_nearest_atom_with_the_most_spin_Å": 3.07, "neighbours": "4 N at 1.57 to 1.67 Å", "spin_on_each_atom": {"HSE06": 0.024, "DD-PBE0": 0.024, "r²SCAN": 0.026, "PBEsol": 0.026}, "spin_in_its_sphere_in_HSE06": {"s": 0.012, "p": 0.016}, "isotropic_a_MHz": {"HSE06": 280, "DD-PBE0": 279, "r²SCAN": 299, "PBEsol": 308}, "axial_b_MHz": {"HSE06": 11.8, "DD-PBE0": 11.8, "r²SCAN": 12.1, "PBEsol": 11.6}, "principal_values_in_HSE06_MHz": [304, 269, 268], "axis_of_b_in_HSE06": "0.20 -0.62 0.75"}, {"nucleus": "¹⁷⁷Hf", "count": 1, "role": "the defect's own and the one with the most spin in HSE06", "place_Å": "0.11 0.12 -1.53", "neighbours": "5 N at 1.99 to 2.71 Å", "spin_on_each_atom": {"HSE06": 0.375, "DD-PBE0": 0.374, "r²SCAN": 0.363, "PBEsol": 0.338}, "spin_in_its_sphere_in_HSE06": {"s": 0.004, "p": 0.009, "d": 0.288}, "isotropic_a_MHz": {"HSE06": 52.7, "DD-PBE0": 54.0, "r²SCAN": 54.9}, "axial_b_MHz": {"HSE06": 16.3, "DD-PBE0": 16.6, "r²SCAN": 14.7, "PBEsol": 15.9}, "principal_values_in_HSE06_MHz": [85.4, 38.6, 34.2], "axis_of_b_in_HSE06": "0.00 1.00 -0.04"}, {"nucleus": "²⁹Si", "count": 1, "place_Å": "-2.74 3.74 -1.53", "from_the_nearest_atom_with_the_most_spin_Å": 4.61, "neighbours": "4 N at 1.73 to 1.74 Å", "spin_on_each_atom": {"HSE06": 0.02, "DD-PBE0": 0.02, "r²SCAN": 0.022, "PBEsol": 0.021}, "spin_in_its_sphere_in_HSE06": {"s": 0.007, "p": 0.01, "d": 0.002}, "isotropic_a_MHz": {"HSE06": -62.3, "DD-PBE0": -62.3, "r²SCAN": -68.6, "PBEsol": -68.5}, "axial_b_MHz": {"HSE06": -3.9, "DD-PBE0": -3.92, "r²SCAN": -4.14, "PBEsol": -3.87}, "principal_values_in_HSE06_MHz": [-70.1, -58.5, -58.2], "axis_of_b_in_HSE06": "0.98 -0.21 -0.06"}, {"nucleus": "²⁹Si", "count": 1, "place_Å": "-0.09 -0.10 -4.56", "from_the_nearest_atom_with_the_most_spin_Å": 3.05, "neighbours": "4 N at 1.66 to 1.74 Å", "spin_on_each_atom": {"HSE06": 0.01, "DD-PBE0": 0.01, "r²SCAN": 0.011, "PBEsol": 0.011}, "spin_in_its_sphere_in_HSE06": {"s": 0.004, "p": 0.006}, "isotropic_a_MHz": {"HSE06": -41.0, "DD-PBE0": -41.0, "r²SCAN": -42.4, "PBEsol": -42.9}, "axial_b_MHz": {"HSE06": -2.25, "DD-PBE0": -2.26, "r²SCAN": -2.27, "PBEsol": -2.19}, "principal_values_in_HSE06_MHz": [-45.5, -38.8, -38.7], "axis_of_b_in_HSE06": "-0.11 0.54 0.83"}, {"nucleus": "¹⁴N", "count": 1, "place_Å": "-1.17 3.02 -1.52", "from_the_nearest_atom_with_the_most_spin_Å": 3.17, "neighbours": "3 Si at 1.73 to 1.76 Å", "spin_on_each_atom": {"HSE06": 0.07, "DD-PBE0": 0.071, "r²SCAN": 0.073, "PBEsol": 0.069}, "spin_in_its_sphere_in_HSE06": {"s": 0.012, "p": 0.026}, "isotropic_a_MHz": {"HSE06": 38.2, "DD-PBE0": 38.4, "r²SCAN": 41.6, "PBEsol": 36.4}, "core's_part_of_a_in_HSE06_MHz": -1.29, "axial_b_MHz": {"HSE06": 2.16, "DD-PBE0": 2.17, "r²SCAN": 2.3, "PBEsol": 2.09}, "principal_values_in_HSE06_MHz": [42.5, 36.2, 36.0], "axis_of_b_in_HSE06": "-0.53 0.84 -0.12", "quadrupole_coupling_eQVzz/h_MHz": {"HSE06": -2.07, "DD-PBE0": -2.07, "r²SCAN": -1.99, "PBEsol": -1.92}, "η_in_HSE06": 0.26}, {"nucleus": "²⁹Si", "count": 1, "place_Å": "-0.27 2.58 -0.08", "from_the_nearest_atom_with_the_most_spin_Å": 2.88, "neighbours": "4 N at 1.72 to 1.78 Å", "spin_on_each_atom": {"HSE06": 0.146, "DD-PBE0": 0.147, "r²SCAN": 0.147, "PBEsol": 0.14}, "spin_in_its_sphere_in_HSE06": {"s": 0.002, "p": 0.024, "d": 0.025}, "isotropic_a_MHz": {"HSE06": -9.12, "DD-PBE0": -8.98, "r²SCAN": -14.9, "PBEsol": -17.1}, "axial_b_MHz": {"HSE06": -10.3, "DD-PBE0": -10.3, "r²SCAN": -10.8, "PBEsol": -10.4}, "principal_values_in_HSE06_MHz": [-29.7, 1.31, 1.0], "axis_of_b_in_HSE06": "-0.37 0.50 0.78"}, {"nucleus": "¹⁴N", "count": 1, "place_Å": "-0.11 0.91 0.34", "from_the_nearest_atom_with_the_most_spin_Å": 2.04, "neighbours": "1 P at 1.57 Å, 1 Si at 1.72 Å and 1 Hf at 2.04 Å", "spin_on_each_atom": {"HSE06": 0.055, "DD-PBE0": 0.055, "r²SCAN": 0.054, "PBEsol": 0.054}, "spin_in_its_sphere_in_HSE06": {"s": 0.006}, "isotropic_a_MHz": {"HSE06": 21.4, "DD-PBE0": 21.4, "r²SCAN": 25.0, "PBEsol": 21.9}, "core's_part_of_a_in_HSE06_MHz": 0.48, "axial_b_MHz": {"HSE06": 0.81, "DD-PBE0": 0.81, "r²SCAN": 0.75, "PBEsol": 0.71}, "principal_values_in_HSE06_MHz": [23.0, 20.7, 20.4], "axis_of_b_in_HSE06": "0.24 0.95 -0.20", "quadrupole_coupling_eQVzz/h_MHz": {"HSE06": 2.49, "DD-PBE0": 2.5, "r²SCAN": 2.48, "PBEsol": 2.33}, "η_in_HSE06": 0.21}, {"nucleus": "²⁹Si", "count": 1, "place_Å": "-0.29 2.62 -3.00", "from_the_nearest_atom_with_the_most_spin_Å": 2.93, "neighbours": "4 N at 1.68 to 1.76 Å", "spin_on_each_atom": {"HSE06": 0.071, "DD-PBE0": 0.071, "r²SCAN": 0.07, "PBEsol": 0.07}, "spin_in_its_sphere_in_HSE06": {"p": 0.007, "d": 0.013}, "isotropic_a_MHz": {"HSE06": -0.03, "DD-PBE0": 0.11, "r²SCAN": -0.35, "PBEsol": -4.35}, "axial_b_MHz": {"HSE06": -3.45, "DD-PBE0": -3.46, "r²SCAN": -3.43, "PBEsol": -3.83}, "principal_values_in_HSE06_MHz": [-6.93, 3.5, 3.35], "axis_of_b_in_HSE06": "0.46 -0.30 0.84"}], "agreement_between_methods": {"about": "Each is against HSE06. The overlap is 1 − Σ|s − s′|/Σ(|s| + |s′|) over all atoms, and is 1 where their spins are the same. The counts and the mean are over the shells above that have a principal value of 5 MHz or more in HSE06, and the mean is of the changes' sizes, in the principal value whose axis lies nearest to that of HSE06's largest. DD-PBE0 has nearly HSE06's share of exact exchange in this host, so their agreement is little test.", "DD-PBE0": {"overlap_of_the_atoms'_spins": 1.0, "shells_with_the_same_sign_of_a": "7 of 8", "same_strongest_shell": true, "mean_change_in_the_largest_principal_value_percent": 1}, "r²SCAN": {"overlap_of_the_atoms'_spins": 0.98, "shells_with_the_same_sign_of_a": "8 of 8", "same_strongest_shell": true, "mean_change_in_the_largest_principal_value_percent": 9}, "PBEsol": {"overlap_of_the_atoms'_spins": 0.95, "shells_with_the_same_sign_of_a": "8 of 8", "same_strongest_shell": true, "mean_change_in_the_largest_principal_value_percent": 16}}, "host_crystal": {"space_group": "P6_3/m", "primitive_cell_Å": ["0.0000 0.0000 -2.9061", "3.8027 -6.5865 0.0000", "-7.6055 0.0000 0.0000"], "supercell_matrix": [[0, 2, 1], [0, 1, -1], [-4, -1, 0]], "nearest_image_Å": 13.2}, "run_times": ["a rough start in PBEsol or PBEsol+U, an HSE06 relaxation, and the couplings in HSE06 and then in the three other methods, in VASP (168 atoms): 5,329 s on 16 vCPUs (AMD EPYC)."]}